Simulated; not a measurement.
{"formula": "CaZn2N2", "space_group": "P-3m1", "property": "the gap in a hybrid that is tuned to an exact condition in this crystal", "method": {"name": "an optimally tuned hybrid, starting from the crystal as relaxed in r²SCAN", "program": "Our DFT code; Quantum ESPRESSO 7.5 and the patched development version 8.0dev_s227 for the tuning; Wannier90 4.0.3", "run_in": "an optimally tuned hybrid with spin–orbit coupling", "in_general": "It is a PBE-based variant of Wing et al.'s hybrid (arXiv:2012.03278). Exact exchange has a share 1/ε∞ at long range. At short range it is tuned until removing an electron from a valence Wannier function costs its level's depth. Elements beyond Ni bring spin–orbit coupling. On 16 simple solids' measured cells, ours missed measured gaps by 0.13 eV on average, 0.4 at worst, allowing for omitted zero-point motion. Quantum ESPRESSO gives the energies, Wannier90 the function, pydefect the images' term and our DFT code the bands. Our own scripts find the share and the function's level and spread, and take spin–orbit coupling and off-mesh edges from a simpler hybrid.", "caveats": ["With r²SCAN's permittivity in place of a hybrid's, this version's gaps lay 0.1 eV under the published method's on average in 16 solids, and 0.3 eV under at most."]}, "notes": ["The crystal as relaxed in r²SCAN was calculated, with no atom moved, in a hybrid based on PBE whose share of exact exchange changes smoothly with the distance between electrons, from one value to another, and is half-way at 1.3 Å. That distance, set by a range parameter of 0.2 per bohr, is held fixed. Quantum ESPRESSO and Wannier90 tuned the share, and our DFT code gave the bands.", "The share at short range was tuned on a Wannier function of the topmost isolated valence bands (6 per formula unit), the one whose mean level was highest in a first trial. Its centre is at N, and its spread is 2.65 Å²."], "structure": {"cell": {"a": 3.44, "c": 5.977}, "sites": [["Ca", "1a", 0, 0, 0], ["Zn", "2d", "1/3", "2/3", 0.3617], ["N", "2d", "1/3", "2/3", 0.7387]], "relaxed_in": "r²SCAN", "starting_structure": "a calculated one from the Materials Project"}, "values": {"band_gap_by_the_optimally_tuned_hybrid_in_eV": 1.82, "excess_of_the_least_direct_gap_over_the_band_gap_by_the_optimally_tuned_hybrid_in_eV": 0, "tuned_share_of_exact_exchange_at_short_range_in_%": 16.4, "spread_of_the_Wannier_function_that_it's_tuned_on_in_Å²": 2.65}, "notes_on_the_results": {"notes": ["At long range the share is 14.3%, the inverse of the electronic permittivity, which by perturbation theory in r²SCAN is 6.97, the mean of the principal values 6.92, 6.92 and 7.09.", "In exact theory, taking an electron out of the highest filled level costs just that level's depth. A solid's bands are too spread out to show whether a hybrid obeys this, so it is asked of the function. In a cell of 40 atoms, with 0.38 eV added for the hole's periodic images, taking the electron out cost 0.06 eV more than the depth at a share of 14%, and 0.22 eV less than the depth at a share of 26%. A straight line through those gives the tuned share, 16.4%. An error of a tenth in the images' term would move that by 1.6 points.", "Band gap in the tuned hybrid, with spin–orbit coupling: 1.82 eV, direct, at Γ. Without the coupling the band gap is the same."]}, "run_times": {"this_calculation": ["Our DFT code, r²SCAN DFPT permittivity and Born charges with their ground state (5 atoms, 450 k-points, further k-points of its own for the field's response): 35 s on 4 vCPUs (Intel Xeon 6975P-C).", "pydefect, image-charge correction: 2 s on 4 vCPUs (Intel Xeon).", "Our DFT code, PBE-based global hybrid single point (5 atoms, 288 k-points): 19 s on 16 vCPUs (AMD EPYC).", "Our DFT code, range-separated hybrid single point (5 atoms, 288 k-points): 15 s on 16 vCPUs (AMD EPYC).", "Our DFT code, r²SCAN+SOC single point with band energies (5 atoms, 144 k-points, with a search for the band edges over many further k-points): 7 s on 4 vCPUs (Intel Xeon 6975P-C).", "Our DFT code, PBE-based global hybrid+SOC single point (5 atoms, 288 k-points): 53 s on 16 vCPUs (AMD EPYC)."]}}